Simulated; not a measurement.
{"formula": "ZnS", "space_group": "F-43m", "property": "the optical frequencies, with the atoms that move in each", "method": {"name": "lattice dynamics at Γ, starting from the crystal as relaxed in r²SCAN-L", "program": "VASP 6.6.1", "run_in": "r²SCAN-L", "as_run": ["VASP calculated the vibrations at Γ from displacements in r²SCAN-L, for the relaxed crystal."], "in_general": "The harmonic frequencies at the zone centre of the primitive cell are calculated in the ground state's own method and magnetic order, for a metal or an insulator. They leave out the longitudinal shift, anharmonicity and the rest of the zone, so they can't show that a crystal is stable. Against 15 or more crystals' measurements, r²SCAN's and HSE06's highest frequency was typically 2 or 3% off, more if soft. Our DFT code gives the force constants, or VASP the forces on displaced atoms, from which our own scripts take them. The scripts impose the crystal's symmetry and the acoustic sum rule, and find the modes."}, "notes": ["VASP calculated the vibrations at Γ from displacements in r²SCAN-L, for the relaxed crystal."], "structure": {"cell": {"a": 5.399}, "sites": [["Zn", "4a", 0, 0, 0], ["S", "4c", 0.25, 0.25, 0.25]], "relaxed_in": "r²SCAN-L", "starting_structure": "a measured one from the Crystallography Open Database"}, "values": {"lowest_optical_vibration_at_Γ_in_cm⁻¹": 268, "highest_vibration_at_Γ_without_the_longitudinal_shift_in_cm⁻¹": 268}, "notes_on_the_results": {"notes": ["Optical vibrations at Γ in cm⁻¹: 268 (×3). Its kinetic energy is 67% S and 33% Zn. In a polar crystal these are the transverse frequencies.", "Each element's frequency in cm⁻¹, if one of its atoms moved in every primitive cell, all in step, with the other atoms held, as a root mean square over sites and directions: Zn 153 and S 219. That leaves out the forces between an atom and its own copies, the nearest 3.8 Å away, so an atom that moved alone could be far faster. The root mean square of all the frequencies at Γ, with the three acoustic ones as zero, is 189 cm⁻¹."]}, "run_times": {"this_calculation": ["VASP, r²SCAN-L forces in one displaced cell for Γ phonons, 4 runs (2 atoms, 7×7×7 k-mesh): 21 to 23 s each on 16 vCPUs, summing to 89 s."]}}